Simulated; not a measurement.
{"formula": "Bi14Mo5O36", "space_group": "C2", "property": "surface energy and band edges", "of": {"face": "(0 0 1)", "terminations": ["O (out of MoO), with half a plane of O at 0.18 Å, O at 0.75 Å, O at 1.26 Å, Mo at 1.41 Å, Mo (out of MoO) at 1.75 Å and O at 2.31 Å beneath it as cut", "O, with O (out of MoO) at 0.43 Å, 2 O at 0.58 Å, O at 1.18 Å, Mo at 1.32 Å, O at 1.68 Å, Mo at 1.84 Å, half a plane of O at 2.09 Å, Mo (out of MoO) at 2.17 Å and O at 2.65 Å beneath it as cut"]}, "method": {"name": "r²SCAN on a slab", "program": "dft"}, "notes": ["The cut isn't flat, but goes round some atoms.", "The cut breaks 7.2 Bi–O (2.47 to 2.63 Å) bonds per nm², besides 11.3 Bi–O (2.71 to 2.89 Å) contacts, for the two new faces together.", "The slab's two sides differ, so its energy and stress are their means, and any pair of numbers is in the order of the terminations.", "The slab is bare and stoichiometric. A learned potential (PET-OMat) chose its cut.", "The values leave out spin–orbit coupling."], "caution": "Some of these results are doubtful; see the notes after them.", "structure": {"cell": {"a": 34.482, "b": 5.665, "c": 8.664, "beta": 99.48}, "sites": [["Bi", "4c", 0.0263, 0, 0.327], ["Bi", "4c", 0.0518, 0.5, 0.6067], ["Bi", "4c", 0.1049, 0.4772, 0.2676], ["Bi", "4c", 0.1301, 0.9735, 0.557], ["Bi", "4c", 0.1805, 0.0077, 0.2252], ["Bi", "4c", 0.2101, 0.5616, 0.5322], ["Bi", "4c", 0.2414, 0.0032, 0.8111], ["Mo", "2a", 0, 0.4906, 0], ["Mo", "4c", 0.0813, 0.9862, 0.94], ["Mo", "4c", 0.1611, 0.5157, 0.9007], ["O", "2b", 0, 0.2136, 0.5], ["O", "2b", 0, 0.7106, 0.5], ["O", "4c", 0.0137, 0.3199, 0.8451], ["O", "4c", 0.0393, 0.6707, 0.0896], ["O", "4c", 0.0451, 0.8552, 0.7942], ["O", "4c", 0.0683, 0.1389, 0.1049], ["O", "4c", 0.0733, 0.2666, 0.4287], ["O", "4c", 0.0764, 0.7555, 0.4466], ["O", "4c", 0.1052, 0.1895, 0.8351], ["O", "4c", 0.1181, 0.7768, 0.0165], ["O", "4c", 0.1282, 0.6139, 0.7291], ["O", "4c", 0.1497, 0.2128, 0.3777], ["O", "4c", 0.1525, 0.7272, 0.3924], ["O", "4c", 0.1559, 0.3711, 0.0839], ["O", "4c", 0.1918, 0.3157, 0.819], ["O", "4c", 0.195, 0.7467, 0.9577], ["O", "4c", 0.198, 0.9095, 0.6251], ["O", "4c", 0.2317, 0.7313, 0.3422], ["O", "4c", 0.2329, 0.2142, 0.3064]], "relaxed_in": "r²SCAN", "starting_structure": "a calculated one from the Materials Project", "slab": {"atoms": 165, "thickness_A": 25.6, "surface_cell": {"a": 5.66, "b": 17.47, "gamma": 80.7}}}, "values": {"mean_surface_energy_J_per_m2": null, "ionisation_energy_eV": null, "electron_affinity_eV": null}, "ground_state": {"method": "r²SCAN", "program": "dft", "energy_above_hull_meV_per_atom": 1, "magnetic_order": "none"}, "notes_on_the_results": {"notes": ["As cut, the slab has an electric field inside, from a polar cut or from charge that passes between its sides, and it wasn't relaxed. Another termination of this face needn't have one. Such a field tilts a slab's levels, and makes its energy depend on its thickness. So its figures are unreliable, and none is given as a value.", "The remaining notes are on the crystal's structure and ground state.", "Without spin–orbit coupling, a wide gap in r²SCAN of an oxide of Bi is typically within about 10% of the measured edge of absorption."], "on_the_method": {"known_error": "None applies, since it gives no value."}}, "run_times": {"this_property": ["The learned potential PET-OMat, first guess at the structure, which DFT may not use (55 atoms): 21 s on 4 vCPUs (Intel Xeon).", "The learned potential PET-OMat, screening and relaxations of candidate slabs, 6 runs: from 11 s (at most 128 atoms) to 16 min (at most 128 atoms, 8 faces) on 16 vCPUs, summing to 42 min.", "r²SCAN single point, 25 runs: from 17 s (55 atoms, 6 k-points, cell with vacuum) to 20 min (165 atoms, 30 k-points, cell with vacuum) on 16 vCPUs (AMD EPYC), summing to 1.9 h.", "r²SCAN single point, 3 runs (cell with vacuum): from 12 min (165 atoms, 40 k-points) to 47 min (275 atoms, 18 k-points) on 32 vCPUs, summing to 85 min.", "r²SCAN relaxation in a fixed cell, 7 runs (cell with vacuum): from 40 s (55 atoms, 6 k-points, 9 steps) to 39 min (165 atoms, 8 k-points, 14 steps) on 16 vCPUs, summing to 61 min.", "r²SCAN single point with band energies, 4 runs: from 30 s (55 atoms, 15 k-points, bands at 1 k-point) to 17 min (165 atoms, 30 k-points, bands at 14 k-points, cell with vacuum) on 16 vCPUs (AMD EPYC), summing to 26 min.", "HSE06 single point with band energies (55 atoms, 15 k-points, bands at 6 k-points): 3.0 min on 32 vCPUs (AMD EPYC).", "HSE06 single point, 2 runs (55 atoms, 6 k-points, cell with vacuum): 18 to 21 min each on 16 vCPUs (AMD EPYC).", "Together these used 123 vCPU-hours.", "These runs were for 7 cuts of its faces together."]}}